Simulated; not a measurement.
{"formula": "Ga2SeS2", "space_group": "Imm2", "property": "phonon spectrum", "method": {"name": "harmonic phonons by finite displacements in r²SCAN", "program": "The DFT code for the forces and phonopy 4.13 for the interpolation, with our own scripts for the force constants and sums", "known_error": "In our tests of r²SCAN on insulators without moments, the highest optical frequency at Γ, without any longitudinal shift, was typically 1.3% from the measured one (91 crystals) and the entropy at 298 K 1.2% (62), with nine in ten within about 6 and 4%, but one soft polar mode was 30% too low."}, "notes": ["The force constants are from frozen waves at 12 distinct wavevectors, on a superlattice that is at least 13 Å across.", "The LO–TO splitting is from Born charges and ε∞ found by perturbation theory with r²SCAN.", "The optical frequencies at Γ are without the shift of the longitudinal modes.", "The sums over the modes are given whether or not the crystal survives to each temperature, and leave out anharmonicity and thermal expansion.", "An instability between the calculated wavevectors could be missed, as could a weak one to a uniform strain.", "The Debye temperature is that of a Debye spectrum with the same mean frequency, and can lie far from the usual one, which rests on the sound waves.", "The dispersion's lines are in the reciprocal axes of the conventional cell, and run from Γ up to the wave that doubles the primitive cell. A point with * is interpolated, which is least sure for the lowest branches, and can make a real mode imaginary. At ζ = 0 the longitudinal modes have their shift for that direction.", "Wavevectors q are in the reciprocal axes of the conventional cell. After ≡ comes the shortest equivalent one.", "The remaining notes are on the crystal's structure and ground state.", "The gap in r²SCAN is typically 20 to 30% too narrow, by our tests."], "structure": {"cell": {"a": 3.703, "b": 11.458, "c": 5.411}, "sites": [["Ga", "4d", 0, 0.1619, 0], ["Se", "2a", 0, 0, 0.2591], ["S", "4d", 0, 0.3308, 0.2391]], "relaxed_in": "r²SCAN", "starting_structure": "a calculated one, made by putting other elements into a structure from the Materials Project or the Crystallography Open Database and relaxing it with the learned potential PET-OMat"}, "values": {"has_imaginary_modes": false, "highest_frequency_cm-1": 380, "optical_frequencies_at_gamma_cm-1": [52, 101, 139, 144, 192, 260, 287, 295, 297, 308, 339, 340], "highest_longitudinal_frequency_at_gamma_cm-1": 380, "frequencies_at_zone_boundary_cm-1": {"q = (0, 0, 1) ≡ (0, 1, 0)": [39, 43, 55, 91, 96, 102, 134, 202, 266, 289, 301, 308, 308, 338, 373], "q = (0, 1/2, 1/2)": [41, 49, 73, 77, 82, 112, 135, 225, 247, 298, 299, 299, 303, 343, 370], "q = (1/2, 0, 1/2)": [65, 79, 101, 113, 128, 150, 154, 251, 251, 276, 277, 324, 329, 342, 348], "q = (1/2, 1/2, 0)": [72, 91, 99, 117, 119, 140, 152, 244, 255, 277, 282, 332, 333, 340, 349]}, "dispersion_cm-1": {"(ζ, 0, 0)": {"ζ = 0": [0, 0, 0, 58, 101, 139, 144, 192, 260, 295, 297, 308, 339, 340, 354], "ζ = 1/4*": [38, 65, 89, 118, 122, 138, 140, 203, 263, 283, 289, 321, 331, 337, 355], "ζ = 1/2": [71, 91, 101, 110, 122, 141, 153, 245, 255, 278, 281, 326, 337, 341, 349], "ζ = 3/4*": [74, 88, 92, 96, 111, 114, 142, 212, 264, 281, 288, 324, 331, 341, 358], "ζ = 1": [39, 43, 55, 91, 96, 102, 134, 202, 266, 289, 301, 308, 308, 338, 373]}, "(0, ζ, 0)": {"ζ = 0": [0, 0, 0, 52, 101, 139, 145, 192, 282, 287, 296, 297, 308, 340, 373], "ζ = 1/4*": [12, 20, 29, 51, 100, 134, 146, 194, 278, 288, 296, 301, 308, 339, 373], "ζ = 1/2": [23, 37, 50, 56, 97, 125, 143, 198, 272, 288, 297, 306, 308, 339, 373], "ζ = 3/4*": [33, 47, 50, 80, 93, 113, 137, 201, 267, 289, 300, 308, 308, 338, 373], "ζ = 1": [39, 43, 55, 91, 96, 102, 134, 202, 266, 289, 301, 308, 308, 338, 373]}, "(0, 0, ζ)": {"ζ = 0": [0, 0, 0, 52, 101, 144, 146, 194, 260, 287, 295, 300, 308, 339, 380], "ζ = 1/4*": [37, 40, 46, 53, 96, 130, 136, 206, 257, 292, 296, 302, 305, 339, 377], "ζ = 1/2": [41, 61, 71, 74, 76, 107, 140, 230, 244, 297, 298, 299, 303, 342, 371], "ζ = 3/4*": [42, 50, 61, 83, 91, 97, 141, 219, 255, 292, 302, 303, 304, 342, 370], "ζ = 1": [39, 43, 55, 91, 96, 102, 134, 202, 266, 289, 301, 308, 308, 338, 373]}}, "density_of_states": {"bin_width_cm-1": 20, "percent_of_modes": [0, 1, 5, 8, 9, 9, 8, 6, 0, 0, 3, 3, 6, 5, 10, 5, 11, 8, 3]}, "mean_frequency_cm-1": 206, "mean_frequency_by_element_cm-1": {"Ga": 178, "Se": 147, "S": 263}, "debye_temperature_of_the_mean_frequency_K": 395, "widest_gap_cm-1": 38, "branch_groups": [{"branches": 7, "range_cm-1": [0, 154], "kinetic_energy_percent": {"Ga": 51, "Se": 29, "S": 20}}, {"branches": 8, "range_cm-1": [192, 380], "kinetic_energy_percent": {"S": 58, "Ga": 30, "Se": 12}}], "zero_point_energy_meV_per_atom": 38.2, "vibrational_free_energy_meV_per_atom": {"50 K": 38, "100 K": 34, "200 K": 17, "298 K": -10, "600 K": -135, "1000 K": -359}, "vibrational_entropy_J_per_K_mol_atoms": {"50 K": 3.6, "100 K": 10.4, "200 K": 22.2, "298 K": 30.8, "600 K": 47.3, "1000 K": 59.8}, "isochoric_heat_capacity_J_per_K_mol_atoms": {"50 K": 6.5, "100 K": 13.3, "200 K": 20.3, "298 K": 22.6, "600 K": 24.3, "1000 K": 24.7}, "isochoric_specific_heat_at_298_K_J_per_g_K": 0.4, "mean_on_site_force_constant_N_per_m": {"Ga": 171, "Se": 139, "S": 147}, "rms_displacement_along_one_axis_at_298_K_Å": {"Ga": 0.102, "Se": 0.114, "S": 0.1}, "rms_displacement_along_one_axis_at_0_K_Å": {"Ga": 0.044, "Se": 0.046, "S": 0.051}, "rms_displacement_by_axis_at_298_K_Å": {"Ga": {"a": 0.099, "b": 0.104, "c": 0.104}, "Se": {"a": 0.137, "b": 0.104, "c": 0.098}, "S": {"a": 0.093, "b": 0.107, "c": 0.099}}}, "ground_state": {"method": "r²SCAN", "program": "dft", "energy_above_hull_meV_per_atom": 15, "magnetic_order": "none"}, "notes_on_the_results": {"notes": ["The zone's boundary is listed only where a wave doubles the cell. The softest mode there has 69% of its kinetic energy on Ga and 31% on S, and moves the atoms mostly along a.", "The remaining notes are on the crystal's structure and ground state.", "The crystal lies 15 meV per atom above another structure of this formula, one built by analogy with a form of Ga₂TeS₂, in space group I4_1md."]}, "run_times": {"this_property": ["r²SCAN single point, 42 runs: from 22 s (5 atoms, 256 k-points) to 52 s (10 atoms, 128 k-points) on 4 vCPUs (Intel Xeon), summing to 28 min.", "r²SCAN single point, 49 runs (20 atoms, 64 k-points): 20 to 53 s each on 16 vCPUs (Intel Xeon), summing to 25 min.", "r²SCAN DFPT permittivity and Born charges with their ground state (5 atoms, 192 k-points, 768-point k-mesh for the density and further k-points of its own for the field's response): 43 s on 16 vCPUs (Intel Xeon).", "phonopy, phonon spectrum and thermal properties from given force constants (5 atoms): 3 s on 4 vCPUs (AMD EPYC).", "phonopy, phonon density of states from given force constants (5 atoms): 2 s on 4 vCPUs (AMD EPYC).", "phonopy, phonon dispersion from given force constants (5 atoms): 2 s on 4 vCPUs (AMD EPYC).", "Together these used 8.6 vCPU-hours."]}}